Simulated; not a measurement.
{"formula": "Y3NiPt2Zn3", "space_group": "P-62m", "property": "surface energy and work function", "of": {"face": "(1 1 -2 1)", "terminations": ["2 Pt, with 2 Y at 0.25 Å beneath it as cut", "Zn, with Ni at 0.10 Å beneath it as cut"]}, "method": {"name": "r²SCAN on a slab", "program": "dft", "known_error": "In our r²SCAN tests, work functions were 0.2 eV too low on average and up to 0.7 (37 faces of 16 crystals), and five elements' mean surface energies within 21% of measurement; compounds' are untested."}, "notes": ["The slab has no spin, so any moment that Ni would take up at the face is left out.", "The surface stress is rough: in our test on one face of a metal, it went from 0.8 to 1.9 N/m with the mesh and the thickness.", "The cut breaks 13.9 Y–Zn (3.15 to 3.24 Å), 9.2 Y–Pt (2.90 Å), 4.6 Ni–Zn (2.53 Å), 3.1 Pt–Zn (2.82 Å), 3.1 Zn–Zn (2.87 Å) and 1.5 Y–Ni (2.89 Å) bonds per nm², for the two new faces together.", "The slab's two sides differ, so its energy and stress are their means, and any pair of numbers is in the order of the terminations.", "The slab is bare and stoichiometric. A learned potential (PET-OMat) chose its cut and starting positions, from which r²SCAN relaxed it, with its middle held. A reconstruction may have been missed, and no other thickness was tried.", "The values leave out spin–orbit coupling."], "values": {"mean_surface_energy_J_per_m2": 1.24, "work_function_eV": [3.45, 3.75], "mean_tensile_surface_stress_averaged_over_directions_N_per_m": 0.9, "outer_atoms_move_out_from_slab_middle_A": [{"Pt": -0.15}, {"Zn": -0.24}]}, "structure": {"cell": {"a": 7.157, "c": 3.826}, "sites": [["Y", "3f", 0.4032, 0, 0], ["Ni", "1a", 0, 0, 0], ["Pt", "2d", "1/3", "2/3", 0.5], ["Zn", "3g", 0.7684, 0, 0.5]], "relaxed_in": "r²SCAN", "starting_structure": "a guess, made by putting other elements into another crystal's structure, and relaxing or resizing it with learned potentials", "slab": {"atoms": 36, "thickness_A": 10.5, "surface_cell": {"a": 8.12, "b": 8.12, "gamma": 99.6}}}, "ground_state": {"method": "r²SCAN", "program": "dft", "energy_above_hull_meV_per_atom": 0, "magnetic_order": "none"}, "run_times": {"this_property": ["The learned potential PET-OMat, first guess at the structure, which DFT may not use (9 atoms): 9 s on 4 vCPUs (AMD EPYC).", "The learned potential PET-OMat, screening and relaxations of candidate slabs, 3 runs (at most 112 atoms): from 29 s (1 face) to 4.0 min (10 faces) on 16 vCPUs (AMD EPYC), summing to 5.4 min.", "r²SCAN relaxation in a fixed cell, 4 runs (cell with vacuum): from 50 s (27 atoms, 36 k-points, 5 steps) to 1.9 min (54 atoms, 30 k-points, 5 steps) on 16 vCPUs (Intel Xeon), summing to 6.0 min.", "r²SCAN single point, 5 runs: from 36 s (27 atoms, 64 k-points, cell with vacuum) to 4.1 min (54 atoms, 60 k-points, cell with vacuum) on 16 vCPUs, summing to 8.9 min.", "r²SCAN single point, 3 runs (9 atoms): from 45 s (1,088 k-points) to 2.8 min (1,320 k-points) on 4 vCPUs (Intel Xeon), summing to 5.8 min.", "Together these used 5.8 vCPU-hours.", "These runs were for 4 cuts of its faces together."]}}